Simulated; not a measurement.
{"formula": "CoPtSnO6", "space_group": "P4_2nm", "property": "Mössbauer parameters", "of": {"nucleus": "119Sn"}, "method": {"name": "r²SCAN", "program": "dft", "known_error": "In our tests its isomer shifts missed 27 measured ones by 0.12 mm/s on average, and its splittings were typically a quarter off, and too large for tin(II)."}, "notes": ["The parameters are for atoms at rest. Velocities are for the γ ray of 23.87 keV. They are calculated without the U, on the structure and in the magnetic order that r²SCAN+U gave. The splitting has the sign of eQVzz, for the excited level's tabulated quadrupole moment Q of −132 mb (Stone, IAEA, INDC(NDS)-0833, 2021).", "The hyperfine field rests on the calculated magnetic order, leaves out its orbital and dipolar parts, and isn't given as a value. At Sb in Pd₂MnSb it was 15% too large (Phys. Rev. C 13, OSTI 7362589).", "The isomer shift is against CaSnO₃ or SnO₂, from the density at the nucleus by a straight line that is fitted to the measured shifts of 27 sites. How well it ranks similar crystals hasn't been tested.", "Spin–orbit coupling is left out, which can move the gradients at and beside Pt and Sn. In our tests it moved some heavy elements' by next to nothing, and Bi's in Bi₂Se₃ by over half.", "The gradients are those of the magnetic state, whose order, uneven filling of the orbitals or slight distortion can give a site a gradient or an asymmetry that the structure's symmetry forbids.", "The remaining notes are on the crystal's structure and ground state.", "r²SCAN+U can choose the wrong magnetic order, or give one to a crystal that really has none."], "caution": "The crystal's structure or ground state is in some doubt; see the notes after the results.", "structure": {"cell": {"a": 4.582, "c": 9.461}, "sites": [["Co", "2a", 0, 0, 0], ["Pt", "2a", 0, 0, 0.3317], ["Sn", "2a", 0, 0, 0.6647], ["O", "4c", 0.1868, 0.1868, 0.1658], ["O", "4c", 0.1986, 0.1986, 0.4926], ["O", "4c", 0.2007, 0.2007, 0.8343]], "relaxed_in": "r²SCAN+U (U = 2.3 eV on Co)", "starting_structure": "a calculated one from the Alexandria database"}, "values": {"sites": {"Sn": {"isomer_shift_mm_per_s": 0.24, "quadrupole_splitting_mm_per_s": -0.68, "Vzz_1e21_V_per_m2": 8.15, "asymmetry": 0.22, "Vzz_axis": "at right angles to c", "contact_hyperfine_field_T": null}}}, "ground_state": {"method": "r²SCAN+U", "program": "dft", "energy_above_hull_meV_per_atom": 83, "magnetic_order": "antiferromagnetic", "kind_of_order_is_decided_in_this_method": false}, "notes_on_the_results": {"notes": ["At Sn the calculation gives a contact hyperfine field of size 4.3 T.", "By Löwdin's projections, Sn's valence shell holds 0.84 s and 1.45 p electrons, of which the p orbital along the axis of Vzz holds 0.46 electrons, and the two across it 0.49 each on average. These counts move charge from anions to cations, so they compare only between sites with like neighbours, and to about 0.03 electron. In our tests an imbalance of under 0.2 electron followed the gradient poorly. In a few test crystals an s electron was worth about +3.6 mm/s of shift, and a p electron −0.4.", "The remaining notes are on the crystal's structure and ground state.", "The magnetic order is undecided, since the lowest states are too close to rank with confidence.", "The electrons with a U may settle in several states, and this is the lowest that a search found in this cell.", "The crystal comes out as a metal with its U, which suits insulators: a U favours moments, and an order of charges or orbitals that would open a gap can be missed."]}, "run_times": {"this_property": ["r²SCAN single point (36 atoms, 32 k-points, spin-polarised): 2.1 min on 4 vCPUs (AMD EPYC).", "r²SCAN single point, 2 runs (36 atoms, 243 k-points, spin-polarised): 2.0 to 2.5 min each on 16 vCPUs (AMD EPYC).", "r²SCAN single point with electric field gradients, 2 runs (36 atoms, spin-polarised): 83 s (147 k-points) and 2.4 min (243 k-points) on 16 vCPUs (AMD EPYC).", "Together these used 2.3 vCPU-hours."]}}